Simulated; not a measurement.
{"formula": "PtGa", "space_group": "P6_3/mmc", "property": "plasma frequency and Fermi velocity", "method": {"name": "r²SCAN", "program": "The DFT code and BoltzTraP2 26.3.1", "known_error": "In our tests on 28 metals, its plasma frequencies missed the measured ones by 13% in the median and were mostly too high, most of all in the magnets Fe and FeSn, at 1.7 and 2.6 times the measured."}, "notes": ["BoltzTraP2 interpolated the bands from 4050 irreducible k-points. The sums over the Fermi surface are at 300 K, without spin–orbit coupling. The plasma frequency is Drude's, unscreened. All electrons are taken to have one mean free path λ, which isn't calculated. Correlations that make electrons heavier are left out."], "values": {"plasma_frequency_eV": 7.04, "rms_fermi_velocity_1e5_m_per_s": 11.8, "resistivity_times_mean_free_path_1e-16_ohm_m2": 12.1, "lowest_plasma_frequency_eV": 4.74, "highest_plasma_frequency_eV": 7.94, "resistivity_times_mean_free_path_along_best_axis_1e-16_ohm_m2": 9.54, "resistivity_times_mean_free_path_along_worst_axis_1e-16_ohm_m2": 26.1}, "structure": {"cell": {"a": 3.769, "c": 5.483}, "sites": [["Pt", "2a", 0, 0, 0], ["Ga", "2c", "1/3", "2/3", 0.25]], "relaxed_in": "r²SCAN", "starting_structure": "a calculated one from the Alexandria database"}, "ground_state": {"method": "r²SCAN", "program": "dft", "energy_above_hull_meV_per_atom": 0, "magnetic_order": "none"}, "notes_on_the_results": {"notes": ["The plasma frequency is 7.94 eV in the ab plane and 4.74 along c, with a root mean square of 7.04. On their own k-mesh, these sums have 0.23 states per eV and atom at the Fermi level.", "The resistivity times λ is 9.54 × 10⁻¹⁶ Ω m² in the ab plane and 26.1 along c, with a harmonic mean of 12.1."]}, "run_times": {"this_property": ["r²SCAN single point with band energies, 7 runs (4 atoms, 847 k-points): from 7 s (bands at 95 k-points) to 10 s (bands at 320 k-points) on 4 vCPUs (AMD EPYC), summing to 59 s.", "r²SCAN single point with band energies, 3 runs (4 atoms, 847 k-points): from 9 s to 12 s (both of those: bands at 2,025 k-points) on 16 vCPUs (AMD EPYC), summing to 32 s.", "BoltzTraP2, band interpolation and Boltzmann transport, 4 runs (4 atoms, 4 bands): from 7 s (95 irreducible k-points) to 23 s (1,482 irreducible k-points) on 4 vCPUs (AMD EPYC), summing to 48 s.", "BoltzTraP2, band interpolation and Boltzmann transport (4 atoms, 4 bands, 4,050 irreducible k-points): 2.0 min on 32 vCPUs (AMD EPYC).", "Together these used 79 vCPU-minutes."]}}